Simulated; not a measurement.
{"fragment": "RuH(PF2)", "formula": "RuPHF2", "face": "Ru(0001)", "about": "Part of a network of reactions for the thermal atomic layer deposition of Ru on itself. The slab was cut from the crystal at rev-vdW-DF2's lattice (a = 2.711, c = 4.276 Å), and is 6.4 Å thick, with its lowest 50% of atoms held. In rev-vdW-DF2's tests of this slab with Cl, CO and an adatom, a finer k-mesh than the energies' moved an energy of adsorption by up to 0.01 eV (0.5%), a wider cell (where the site was the same) by 0.01 eV (0.6%), and more held layers by 0.07 eV (3.3%), where the percentages are of those energies' mean size.", "method": "Plane-wave PAW DFT. rev-vdW-DF2 made the structures and vibrations, from starts that learned potentials proposed, and r²SCAN+rVV10, optB88-vdW and RPBE are single points on those structures. optB88-vdW is close kin to rev-vdW-DF2, so their agreement shows little, and RPBE has no dispersion, so it binds large fragments too weakly. A star marks what is adsorbed. Each fragment is alone in its cell on a clean face, where a film that grows is crowded and rough. Energies are electronic, with no zero-point energy unless they say so. The slab is Ru64, with its lowest 32 atoms held, in a cell of 1.02 nm² by 22.5 Å, with a dipole correction. Its k-mesh is 2×2 shifted for structures and 3×3 shifted for energies, which are extrapolated from a Gaussian smearing of 0.2 eV. Each energy had a search for lower electronic states. rev-vdW-DF2's also tested for a magnet, and the other methods have spin only where it found one. Free molecules and solids were relaxed in rev-vdW-DF2 too, in cells and meshes of their own, and each method has one cutoff for them and the slab. Atoms count as bonded within 1.22 times the sum of their covalent radii plus 0.1 Å, and hollows of different stacking aren't told apart. Wavenumbers are with the slab held still, so by the reduced mass the stretch of a bond to one of its atoms is too low, by up to about half where that atom is much the lighter.", "search": "The learned potential PET-MAD relaxed 112 starts, which were made by docking it at random sites. It then tried 64 changes to the lowest. Another learned potential relaxed 144 more starts. DFT relaxed 5 of the proposed structures.", "known_errors": ["Against 9 binding energies of H, O and small molecules on Ru, Rh and Ir, derived from measurements, the mean absolute error was 0.33 eV (29% of the mean size) in rev-vdW-DF2, 0.49 (43%) in r²SCAN+rVV10, 0.33 (29%) in optB88-vdW and 0.29 (25%) in RPBE. In rev-vdW-DF2, all of them were too strong. RPBE's error is mostly that of NH₃ and two alkanes, which it binds too weakly or not at all. In rev-vdW-DF2, 7 differences between them of over 0.2 eV (0.61 on average) were 25% off, and 100% had the right sign. So rev-vdW-DF2 missed our pass mark (0.2 eV and 25%, with differences under 50% off and 85% right in sign). Trends between faces are barely tested. No measured case had a halogen, a precursor or a large ligand, or was on Mo or a compound.", "In all 26 whole reactions that were checked against tabulated enthalpies (of metal halides, carbonyls and RuO₄), all four methods put the way from the gaseous precursor to the film too far uphill, by a mean 1.6 to 1.9 eV a molecule (47% to 57% of the mean size). Their spread doesn't show this error, and how it's shared among the steps is unknown.", "A random 75 early fragments were searched again, about three times as hard and from another seed. In rev-vdW-DF2 that found a state over 0.1 eV lower (3% of a mean formation energy) in 6 of them, by at most 0.8 eV. The larger ones among them had had about 50 to 65 starts on PET-MAD, where later ones have 112."], "first_starts_that_became_something_else_on_PET-MAD": {"RuH(PF)* + F*": 4, "Ru(PF2)* + H*": 3, "RuH(PF)F*": 3, "RuHF* + PF*": 1, "others": 1}, "formation_energy_eV": {"reaction": "Ru(solid) + 2 HF(g) + PH3(g) → RuH(PF2)* + 2 H2(g)", "rev-vdW-DF2": -2.02, "r²SCAN+rVV10": -2.38, "optB88-vdW": -2.1, "RPBE": -1.22, "range": "1.16 eV, 60% of their mean size (0.36 eV without RPBE)", "signs": "agree"}, "in_rev-vdW-DF2": {"bonded": "Ru to 3 Ru; P to 1 Ru; H to 1 Ru", "bonds_to_the_slab_Å": {"Ru1–Ru(s)": [2.42, 2.44, 2.61], "P3–Ru(s)": [2.27], "H5–Ru(s)": [1.78]}, "own_bonds_Å": {"Ru1–P3": 2.3, "F2–P3": 1.61, "P3–F4": 1.62, "Ru1–H5": 1.83}, "bader_charge_e": -0.33, "bader_charges_e": {"Ru1": 0.1, "F2": -0.8, "P3": 1.43, "F4": -0.8, "H5": -0.26}, "work_function_eV": {"clean": 5.3, "with_it": 5.33}, "d_band_centre_of_the_bonded_atoms_when_clean_eV": -1.46, "largest_move_of_a_slab_atom_Å": 0.14, "wavenumbers_cm-1": "39 62 75 137 156 182 195 221 373 382 405 727 746 1024 1373", "poses_and_their_eV_above_it_on_the_structures_mesh": [["Ru to 3 Ru; P to 1 Ru; H to 1 Ru", 0.0], ["Ru to 3 Ru; P to 2 Ru; H to 2 Ru", 0.1], ["Ru to 4 Ru; P to 1 Ru; H to 1 Ru", 0.11], ["Ru to 3 Ru; P to 3 Ru; H to 1 Ru", 0.18]], "structure_Å": "Ru1 0.00 0.00 1.90; F2 1.90 2.38 3.15; P3 2.00 1.10 2.17; F4 3.06 0.30 3.10; H5 -1.58 -0.91 1.82; Ru(s) -1.57 -0.93 0.04; Ru(s) 1.33 -0.92 0.08; Ru(s) -0.11 1.59 0.09; Ru(s) 2.65 1.51 0.04"}, "run_times": ["a search for a fragment's poses with the learned potential PET-MAD (69 atoms): 474 s on 16 vCPUs (Intel Xeon).", "relaxations with a learned potential, and not DFT (69 atoms): 8 s on one shared H100.", "rev-vdW-DF2 relaxation of a slab, 6 runs (64 to 69 atoms): 29 to 299 s each on 16 vCPUs (AMD EPYC, Intel Xeon).", "rev-vdW-DF2 single point on a slab, with a search for lower electronic states, 3 runs (64 to 69 atoms): 16 to 310 s each on 16 vCPUs (AMD EPYC).", "r²SCAN+rVV10 single point on a slab, with a search for lower electronic states, 2 runs (64 to 69 atoms): 130 to 621 s each on 16 vCPUs (AMD EPYC, Intel Xeon).", "optB88-vdW single point on a slab, with a search for lower electronic states, 2 runs (64 to 69 atoms): 32 to 40 s each on 16 vCPUs (AMD EPYC).", "RPBE single point on a slab, with a search for lower electronic states, 2 runs (64 to 69 atoms): 24 to 60 s each on 16 vCPUs (AMD EPYC).", "rev-vdW-DF2 force constants of an adsorbate by finite differences in the DFT code (69 atoms): 323 s on 16 vCPUs (AMD EPYC)."]}